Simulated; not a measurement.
{"property": "capture of carriers at a defect's level", "host": "silicon", "formula": "Si", "space_group": "Fd-3m", "defect": "B on a site of Si next to Ga on a site of Si", "symbol": "B_Si–Ga_Si", "level": "(-1/-2)", "series": ["Capture at the levels of B_Si–Ga_Si in silicon", "Capture at the (-1/-2) level of B_Si in silicon, alone and with a neighbouring defect", "Capture at the (-1/-2) level of Ga_Si in silicon, alone and with a neighbouring defect"], "method": "Every value is calculated by DFT, and not measured, in our plane-wave PAW DFT code. Each is under its method's name: the screened hybrid HSE06; DD-r²SCAN, which is r²SCAN with a share of 1/ε∞ = 0.089 of unscreened exact exchange; the middle-range hybrid HISS; or plain r²SCAN, whose gap is too narrow. The cell has 216 sites, on r²SCAN's lattice, with a shifted 2×2×2 k-mesh and smooth cutoffs centred on 300 eV (HSE06 and HISS) and 360 eV (DD-r²SCAN and r²SCAN). Each charge's start came from a search of many sites, shapes and spins in r²SCAN and HSE06, on an earlier build. HSE06 relaxed those starts. To find two states that a downhill path joins, one charge's structure is then given the other charge and relaxed. Each method relaxed both states at those spins, and followed each along the line through the minima, with closed shells kept unpolarised. Lower electronic states were searched for at both minima's structures, and not at the other points. The points take a looser SCF tolerance than the default, which moved a test's energy by under 0.2 meV. Where the carrier leaves its orbital on the defect, the difference of the two curves is extended as a straight line. Levels have Kumagai and Oba's correction (Phys. Rev. B 89, 195205), and count from that method's own band edges. Cross-sections follow Alkauskas, Yan and Van de Walle (Phys. Rev. B 90, 075202), on each method's anharmonic curves. All take HSE06's electron–phonon coupling with the bands within 26 meV of the edge, uncorrected for the cell's charge, and a point charge's Sommerfeld factor at HSE06's harmonic mean mass. That analysis is by our own code. There is no spin–orbit coupling, dispersion term, vibrational entropy or narrowing of the gap by vibrations.", "lab_check": {"result": "This kind missed most of the marks that were set before it was compared with measurements. Only its levels passed. The figures are HSE06's, mostly for Si, Ge and GaN, and no gate oxide or silicon nitride was checked.", "levels": "Passed in HSE06 and DD-r²SCAN, and missed in the other two. 55 of 57 were found, and missed by 0.13 eV on average (10% of the gap), and by up to 0.67. DD-r²SCAN's missed by 0.13, HISS's by 0.18 and r²SCAN's by 0.28. Differences within a host missed by 0.14 eV, which is 90% of their mean size, though those over 0.2 eV had the right sign in 93% of pairs. The only three in oxides (Ga₂O₃ and ZnO) were all about 0.4 eV too shallow (34 to 71% of their depth). HSE06's gaps of GaN and AlN are 8% too narrow, and the other hybrids' 5 to 16% too wide. Oxides' gaps may be further off.", "relaxation_energies": "Missed. 20 were too large by 0.17 eV on average (53% of the measured mean), as an offset and not a factor, and the other hybrids' were larger still. In GaN about 0.07 eV of that comes from how the measured ones are defined. Changes within a host were good to 28%, and those over 0.1 eV had the right sign in 96% of pairs. Ten phonon energies were 37% too low, largely as they leave out the ions beyond the cell.", "light": "Missed. All 16 energies were too low, by 0.45 eV on average (17%; DD-r²SCAN's missed by 12% and HISS's by 11%) and by up to 1.3 in ZnO, though changes over 0.2 eV within a host all had the right sign. Ten widths in GaN were within 11% on average, but their order was unreliable.", "cross_sections": "Missed badly. 30 of 44 got a value. The 16 that release under three times their relaxation energy were off by a median factor of 10, and by up to 10⁵. The other 14 were off by a median factor of about 6,000, and by up to 10¹⁰ or more, nearly all too low, as were all 7 at attractive centres.", "barriers": "Missed. The cross-sections' own had a value for only 11, which missed by 0.02 eV on average, or as much as their size. Of the 16 classical barriers on the curves, 8 were under 0.1 eV, and the rest were 0.12 to 2.3 eV. So a high barrier or a small cross-section here doesn't show that the real capture is slow."}, "known_error": "A random sample, of 69 levels of 25 defects, was repeated in HSE06 in a cell about twice as large, at one k-point. In gaps over 2 eV the levels moved by 0.3% of the gap on average, the relaxation energies by 1.5% of their mean and the barriers by 5% of theirs. In narrower gaps those were 1.3%, 7% and 27%, the last mostly in a few cases. Cross-sections typically moved under twofold, but at worst by over 10⁵ (in Ge). By the later, fuller set of those repeats, about one in nine distances between the minima, and one in seven Huang–Rhys factors, moved by 10% or more. Searching 26 crossings in all coordinates changed their barriers by about 20% of their mean, and lowered 5 by over 0.1 eV. In a small cell, VASP's HSE06 repeated 172 sums of the two relaxation energies to 0.3% of their mean in the wider gaps, and to 0.5% in the narrower. In one more it ended in another electronic state, and was 55% higher. A barrier that rests on an extended curve is rough. Searching 61 defects again, with three times the random moves, found a lower state at 7 of their 183 stable charges (4%).", "definitions": "Q is the mass-weighted distance along the straight line from the higher charge's minimum (x = 0) to the lower's (x = 1). A charge's relaxation energy is its energy at the other's structure above its own minimum. Its phonon energy is from the cell's curvature along Q about that minimum, and its Huang–Rhys factor counts the phonons in its relaxation. A barrier on the curves is the least classical energy at which the two states meet, with the carrier at its band's edge. Tunnelling or a crossing off the line can make a real activation energy far lower, and a repulsive centre's field adds to it. Marcus's is (released − λ)²/4λ, for the mean relaxation energy λ, where the two are within twofold. A capture is inverted if it releases more than the final charge's relaxation energy. Light's energies are vertical ones, between the level and that band's edge. They're given where they lie in the gap and both charges keep the carrier on the defect, and don't show that it glows. A width is at half height, for a Gaussian. It takes one vibration along the line for all those in the cell, and so is narrower than they would give wherever soft and stiff ones both take part. A cross-section is for direct capture by many phonons alone, into one final structure, and is the coefficient over √(3kT/m), with the density-of-states mass. It leaves out capture through excited or hydrogen-like states, other vibrations, Auger capture and light, so a real one can be far larger. The carrier is taken to be in its band, though many oxides trap holes by themselves. A host's atom between the sites, with an empty site beside it, has sometimes just swung aside by about 1 Å, with its bonds whole. A small v is a vacancy.", "notes_with_values_in_HSE06_unless_they_name_another_method": ["Some of these results are doubtful; see the notes after them."], "band_gap_eV": {"HSE06": 1.14, "DD-r²SCAN": 1.15, "HISS": 1.42, "r²SCAN": 0.77}, "level_above_valence_band_eV": {"HSE06": 0.42, "DD-r²SCAN": 0.44, "HISS": 0.62}, "distance_between_the_minima_u½Å": {"HSE06": 1.33, "DD-r²SCAN": 1.28, "HISS": 1.83}, "longest_move_of_an_atom_Å": {"HSE06": 0.11, "DD-r²SCAN": 0.11, "HISS": 0.18}, "states": [{"charge": -1, "net_spin_μB": 1, "structure_in_HSE06": "One B lies on a 4-fold site of Si, with 3 Si at 2.05 Å and 1 Ga at 2.35 Å. One Ga lies on a 4-fold site of Si, with 1 B at 2.35 Å and 3 Si at 2.42 Å. Those two atoms are 2.35 Å apart.", "relaxation_is_a_rough_one_from_an_extended_curve_in": "HSE06 and DD-r²SCAN", "relaxation_energy_eV": {"HSE06": 0.14, "DD-r²SCAN": 0.12, "HISS": 0.22}, "phonon_energy_meV": {"HSE06": 23, "DD-r²SCAN": 23, "HISS": 22}, "Huang_Rhys_factor": {"HSE06": 5.9, "DD-r²SCAN": 5.5, "HISS": 9.9}}, {"charge": -2, "net_spin_μB": 0, "structure_in_HSE06": "One B lies on a 4-fold site of Si, with 3 Si at 2.05 Å and 1 Ga at 2.14 Å. One Ga lies 0.33 Å from a 4-fold site of Si, with 1 B at 2.14 Å and 3 Si at 2.43 Å. Those two atoms are 2.14 Å apart.", "relaxation_energy_eV": {"HSE06": 0.2, "DD-r²SCAN": 0.19, "HISS": 0.35}, "phonon_energy_meV": {"HSE06": 34, "DD-r²SCAN": 34, "HISS": 34}, "Huang_Rhys_factor": {"HSE06": 5.9, "DD-r²SCAN": 5.6, "HISS": 10.0}}], "electron_capture": {"reaction": "B_Si–Ga_Si(-1) + e⁻ → B_Si–Ga_Si(-2)", "centre": "repulsive", "energy_released_eV": {"HSE06": 0.72, "DD-r²SCAN": 0.71, "HISS": 0.8}, "barrier_rests_on_an_extended_curve_in": "HSE06 and DD-r²SCAN", "barrier_on_the_curves_eV": {"HSE06": 0.21, "DD-r²SCAN": 0.21, "HISS": 0.12}, "Marcus's_barrier_eV": {"HSE06": 0.44, "DD-r²SCAN": 0.48, "HISS": 0.24}, "emitted_light_eV": {"HSE06": 0.52, "DD-r²SCAN": 0.52, "HISS": 0.46}, "its_width_at_0_K_eV": {"HSE06": 0.2, "DD-r²SCAN": 0.19, "HISS": 0.24}, "absorbed_light_that_frees_the_carrier_eV": {"HISS": 1.02}, "doubts_on_the_cross_section": "In HSE06 the capture releases over three times its relaxation energy, where one vibration gives far too little, and other routes usually take over.", "direct_multiphonon_cross_section_at_300_K_cm²": {"HSE06": 3.4e-20, "DD-r²SCAN": 3.1e-20, "HISS": 3.5e-19}, "its_range_among_the_hybrids_in_decades": 1.1, "in_HSE06": {"coupling_eV_per_u½Å": 0.0075, "coupling_taken_at": "B_Si–Ga_Si(-1)", "Sommerfeld_factor_at_300_K": 0.034, "coefficient_at_300_K_cm³_per_s": 7e-13, "cross_section_cm²": {"150 K": 4.9e-22, "450 K": 3e-19}, "its_activation_energy_near_300_K_eV": 0.15}}, "hole_capture": {"reaction": "B_Si–Ga_Si(-2) + h⁺ → B_Si–Ga_Si(-1)", "centre": "attractive", "energy_released_eV": {"HSE06": 0.42, "DD-r²SCAN": 0.44, "HISS": 0.62}, "barrier_rests_on_an_extended_curve_in": "HSE06, DD-r²SCAN and HISS", "barrier_on_the_curves_eV": {"HSE06": "0.2 to 1.2, by where the extension begins", "DD-r²SCAN": "0.2 to 2.0, by where the extension begins", "HISS": 0.47}, "Marcus's_barrier_eV": {"HSE06": 0.09, "DD-r²SCAN": 0.12, "HISS": 0.1}, "emitted_light_eV": {"HISS": 0.4}, "its_width_at_0_K_eV": {"HISS": 0.15}, "absorbed_light_that_frees_the_carrier_eV": {"HSE06": 0.62, "DD-r²SCAN": 0.63, "HISS": 0.96}, "doubts_on_the_cross_section": "An attractive centre often captures much faster through its hydrogen-like states.", "direct_multiphonon_cross_section_at_300_K_cm²": {"HISS": 1.2e-15}, "in_HSE06": {"coupling_eV_per_u½Å": 0.074, "coupling_taken_at": "B_Si–Ga_Si(-1)", "Sommerfeld_factor_at_300_K": 14.0}}, "agreement_between_methods": {"the_level_lies": {"in the gap's lower half": "HSE06, DD-r²SCAN and HISS"}, "the_electron's_capture_is": {"inverted": "HSE06, DD-r²SCAN and HISS"}, "the_hole's_capture_is": {"inverted": "HSE06, DD-r²SCAN and HISS"}, "range_of_λ_among_the_hybrids_as_percent_of_its_mean": 61}, "atoms_in_HSE06": {"orbital_that_takes_the_carrier": "By Löwdin's projections at x = 0.5 and one k-point, which can make like atoms differ, it has 19% on B1 (mostly p) and 13% on Ga1 (mostly p), and 16% on the half of the atoms that is furthest from the defect.", "bonds_and_near_distances_that_change_most_Å_from_-1_to_-2": ["B1–Ga1 2.352 → 2.143", "Si9–Si1 2.399 → 2.377", "Si2–Si8 2.399 → 2.377", "Si7–Si3 2.399 → 2.377", "Si10–Si6 2.370 → 2.356", "Si5–Si11 2.370 → 2.356"], "columns": "atom | place at x = 0, in Å from the defect's middle | move to x = 1, in Å | moments at x = 0 and 1, in μB", "nearest_atoms": ["B1 | -0.68 0.68 0.68 | 0.06 -0.06 -0.06 | 0.20 0.00", "Ga1 | 0.68 -0.68 -0.68 | -0.07 0.07 0.07 | 0.15 0.00", "Si1 | -1.77 -0.67 1.77 | 0.00 0.04 0.00 | 0.03 0.00", "Si2 | 0.67 1.77 1.77 | -0.04 0.00 0.00 | 0.03 0.00", "Si3 | -1.77 1.77 -0.67 | 0.00 0.00 0.04 | 0.03 0.00", "Si4 | -0.60 -2.13 -2.13 | 0.05 0.01 0.01 | 0.02 0.00", "Si5 | 2.13 -2.13 0.60 | -0.01 0.01 -0.05 | 0.02 0.00", "Si6 | 2.13 0.60 -2.13 | -0.01 -0.05 0.01 | 0.02 0.00", "Si7 | -3.24 3.24 0.54 | 0.00 0.00 0.00 | 0.04 0.00", "Si8 | -0.54 3.24 3.24 | 0.00 0.00 0.00 | 0.04 0.00", "Si9 | -3.24 0.54 3.24 | 0.00 0.00 0.00 | 0.04 0.00", "Si10 | 3.50 -0.78 -3.50 | 0.01 0.00 -0.01 | 0.02 0.00", "Si11 | 3.50 -3.50 -0.78 | 0.01 -0.01 0.00 | 0.02 0.00"]}, "curves_in_HSE06": {"columns": "x | Q in u½Å | the cell's energy in eV above its own minimum, of B_Si–Ga_Si(-1) | of B_Si–Ga_Si(-2). Brackets mark a point that the curve leaves out, as one charge's electrons are changing their state there or before it, and a dash one that wasn't obtained.", "points": ["-5.15 | -6.85 | 2.581 | –", "-3.69 | -4.91 | 1.384 | (2.638)", "-2.36 | -3.13 | 0.586 | (1.607)", "-1.10 | -1.46 | 0.132 | 0.744", "0.00 | 0.00 | 0.000 | 0.201", "0.25 | 0.33 | 0.007 | 0.118", "0.50 | 0.66 | 0.029 | 0.055", "0.75 | 1.00 | (0.063) | 0.014", "1.00 | 1.33 | (0.089) | 0.000", "1.79 | 2.38 | (0.269) | 0.179", "2.40 | 3.19 | – | 0.655", "2.95 | 3.92 | – | 1.456", "3.46 | 4.59 | – | 2.666"]}, "host_crystal": {"primitive_cell_Å": ["0.0000 2.7221 -2.7221", "-2.7221 -2.7221 0.0000", "0.0000 2.7221 2.7221"], "supercell_matrix": [[-3, -6, -3], [-3, 0, 3], [-3, 0, -3]], "nearest_image_Å": 16.3, "means_over_directions_in_HSE06": {"optical_permittivity": 11.22, "static_permittivity": 11.2}, "masses_of_one_band_and_valley_in_HSE06": {"electron": {"density_of_states": 0.32, "harmonic_mean": 0.26}, "hole": {"density_of_states": 0.57, "harmonic_mean": 0.22}}}, "notes_on_the_results": {"notes_with_values_in_HSE06_unless_they_name_another_method": ["In the search for starts this pair at -2 lay above its separated parts at every Fermi level, so there it isn't bound, and would last only while they can't move.", "In HSE06 and DD-r²SCAN the range of the hole's barrier includes an extension from a point at which two orbitals seem to mix, which tends to be too high.", "In HSE06 and DD-r²SCAN the curves leave out one or more points at or between the minima, from where the energy or slope breaks from their trend, so barriers beyond that are less sure.", "In r²SCAN a carrier spread over the cell on relaxing, so there are no values."]}, "run_times": ["HSE06 relaxation and search for lower electronic states in our DFT code, 3 runs (216 atoms): 26 to 42 s each on one H100.", "HSE06 in our DFT code: both charges' relaxations, the points of both curves, and the searches for lower electronic states (216 atoms): 285 s on one H100.", "HSE06 relaxation of the perfect supercell, and band edges in the primitive cell, in our DFT code (216 atoms): 23 s on one H200.", "HSE06 electron–phonon couplings with the band edges in our DFT code (216 atoms): 230 s on one H100.", "DD-r²SCAN in our DFT code: both charges' relaxations, the points of both curves, and the searches for lower electronic states (216 atoms): 511 s on one H100.", "DD-r²SCAN relaxation of the perfect supercell, and band edges in the primitive cell, in our DFT code (216 atoms): 19 s on one H200.", "HISS in our DFT code: both charges' relaxations, the points of both curves, and the searches for lower electronic states (216 atoms): 273 s on one H100.", "HISS relaxation of the perfect supercell, and band edges in the primitive cell, in our DFT code (216 atoms): 29 s on one H100.", "r²SCAN in our DFT code: both charges' relaxations, the points of both curves, and the searches for lower electronic states (216 atoms): 2,973 s on 32 vCPUs (AMD EPYC 9755).", "r²SCAN relaxation of the perfect supercell, and band edges in the primitive cell, in our DFT code (216 atoms): 34 s on 32 vCPUs (AMD EPYC)."]}